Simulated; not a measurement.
{"formula": "C5H7N3OS", "space_group": "P-1", "property": "effective masses", "method": {"name": "r²SCAN+rVV10 without spin–orbit coupling or phonons, as the bare bands' conductivity masses, averaged over each edge's carriers at 300 K", "program": "The DFT code and BoltzTraP2 26.3.1"}, "notes": ["A carrier's mass is the harmonic mean over directions.", "The distance to the next band is the least at one k-point, among the states within 0.1 eV of the edge.", "Coordinates of k are in the reciprocal axes of the conventional cell.", "The remaining notes are on the crystal's structure and ground state.", "In a crystal of molecules, the gap in r²SCAN+rVV10 was typically 35 to 45% narrower than by G₀W₀ in our tests."], "caution": "The crystal's structure or ground state is in some doubt; see the notes after the results.", "structure": {"cell": {"a": 5.108, "b": 7.947, "c": 8.671, "alpha": 98.43, "beta": 99.01, "gamma": 107.09}, "sites": [["C", "2i", 0.0119, 0.4543, 0.2733], ["C", "2i", 0.0961, 0.1886, 0.3764], ["C", "2i", 0.2223, 0.2514, 0.1346], ["C", "2i", 0.2895, 0.0768, 0.3553], ["C", "2i", 0.3215, 0.2761, 0.8905], ["H", "2i", 0.122, 0.8985, 0.6465], ["H", "2i", 0.0385, 0.5204, 0.8464], ["H", "2i", 0.1975, 0.94, 0.371], ["H", "2i", 0.1764, 0.5871, 0.6783], ["H", "2i", 0.1524, 0.2712, 0.4962], ["H", "2i", 0.3481, 0.6634, 0.3251], ["H", "2i", 0.4943, 0.1399, 0.4346], ["O", "2i", 0.2006, 0.6066, 0.3802], ["N", "2i", 0.1221, 0.3039, 0.2593], ["N", "2i", 0.2303, 0.3325, 0.0124], ["N", "2i", 0.3926, 0.2346, 0.7726], ["S", "2i", 0.3366, 0.0668, 0.1505]], "relaxed_in": "r²SCAN+rVV10", "starting_structure": "a measured one from the Crystallography Open Database"}, "values": {"electron_mass_mₑ": 6.9, "electron_masses_by_direction_mₑ": {"at 8° from c": 3.1, "at 11° from the normal to the bc plane": 14, "at 10° from b": 28}, "electron_density_of_states_mass_mₑ": 9.5, "effective_density_of_conduction_states_at_300_K_per_cm3": 7.3e+20, "conduction_bottom_at": "zone-boundary point k = (0, 0, 0.5)", "distance_to_the_next_conduction_band_eV": 0.07, "hole_mass_mₑ": 5.9, "hole_masses_by_direction_mₑ": {"at 9° from [111]": 2.8, "at 7° from a": 9.3, "at 7° from [01−1]": 22}, "hole_density_of_states_mass_mₑ": 8.4, "effective_density_of_valence_states_at_300_K_per_cm3": 6.1e+20, "valence_top_at": "zone-boundary point k = (0.5, 0, −0.5)", "distance_to_the_next_valence_band_eV": 0.0}, "ground_state": {"method": "r²SCAN+rVV10", "program": "dft", "energy_above_hull_meV_per_atom": 234, "magnetic_order": "none"}, "notes_on_the_results": {"notes": ["The remaining notes are on the crystal's structure and ground state.", "Its volume ends 8% smaller and its cell's a ends 8% shorter than in the measured structure from which it began. The calculation leaves out thermal and zero-point expansion."], "on_the_method": {"known_error": "We have no test on crystals of molecules or on bands as narrow as its electrons' and holes', whose masses depend strongly on the functional, and whose real carriers often hop as small polarons."}}, "run_times": {"this_property": ["r²SCAN+rVV10 single point with band energies, 6 runs (34 atoms, 36 k-points): from 7 s (bands at 2 k-points) to 29 s (bands at 308 k-points) on 16 vCPUs (Intel Xeon), summing to 1.8 min.", "BoltzTraP2, band interpolation and Boltzmann transport (34 atoms, 6 bands, 374 irreducible k-points): 8 s on 4 vCPUs (AMD EPYC).", "Together these used 29 vCPU-minutes."]}}